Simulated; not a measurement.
{"formula": "ZnS", "space_group": "P6_3mc", "property": "thermal expansion", "method": {"name": "the quasi-harmonic approximation to first order (Grüneisen's relation), by finite displacements in r²SCAN", "program": "The DFT code for the forces and stresses, with our own scripts for the phonons and their sums", "known_error": "In our test of r²SCAN on 31 insulators without moments, mostly simple and all bonded in three dimensions, the mean coefficient near 300 K was typically 9% from the measured one, and nine in ten were within 20%, while the seven whose axes were compared, all uniaxial, were typically 1 × 10⁻⁶/K off along an axis and 4 at worst, which a crystal that expands more may exceed."}, "notes": ["The phonons are frozen waves at 4 special wavevectors, in supercells of up to 64 atoms, with the crystal pulled and pushed by up to 0.8%.", "The modes and the stiffness are kept as at 0 K, so above 300 K a real crystal's coefficient usually rises further than these do.", "The full quasi-harmonic approximation, which lets the crystal soften as it swells and here, as a simplification, takes each frequency as a straight line in the strain, tends to overshoot in insulators.", "The listed modes are at the volume of 0 K, and their Grüneisen parameters are for pressure from all sides. A single mode's is less sure than a group's, above all at a low frequency.", "Left out are defects, melting and other changes of phase, and any anharmonicity beyond the modes' shift with strain.", "A mean coefficient is over the directions, and at one temperature unless a range is named. The bulk moduli are Reuss's bound. Those at 0 and 300 K are the static lattice's at those temperatures' volumes, so they have only the softening that comes from swelling. The modes are grouped by frequency, and their Grüneisen parameters are weighted by heat capacity. Those, the thermal pressures and any compliances are at the volume of 0 K with zero-point motion, and the mean coefficient is the thermal pressure over three times the modulus there.", "Wavevectors q are in the reciprocal axes of the conventional cell.", "The remaining notes are on the crystal's structure and ground state.", "The gap in r²SCAN is typically 20 to 30% too narrow, by our tests."], "values": {"mean_linear_expansion_at_300_K_1e-6_per_K": 7.1, "expansion_by_axis_at_300_K_1e-6_per_K": {"a": 7.1, "b": 7.1, "c": 7.1}, "thermal_pressure_by_axis_at_300_K_MPa_per_K": {"a": 1.6, "b": 1.6, "c": 1.6}, "compliances_at_0_K_per_TPa": {"S11 + S12": 6.26, "S13": -1.89, "S33": 8.04}, "mean_linear_expansion_by_temperature_1e-6_per_K": {"100 K": 2.3, "200 K": 5.9, "300 K": 7.1, "400 K": 7.6, "500 K": 7.9, "700 K": 8.1, "1000 K": 8.2, "1300 K": 8.3}, "mean_linear_expansion_from_300_to_1000_K_1e-6_per_K": 8.0, "fully_quasi_harmonic_expansion_at_300_K_1e-6_per_K": 7.3, "mean_gruneisen_parameter_at_300_K": 0.86, "mean_frequency_by_third_of_the_modes_cm-1": {"lowest": 89, "middle": 230, "highest": 318}, "gruneisen_parameter_by_third_of_the_modes": {"lowest": -0.2, "middle": 1.4, "highest": 1.5}, "part_of_mean_expansion_by_third_of_the_modes_1e-6_per_K": {"lowest": -0.5, "middle": 3.9, "highest": 3.7}, "thermal_pressure_at_300_K_MPa_per_K": 1.6, "zero_point_swelling_percent_of_volume": 0.53, "volume_at_300_K_Å3_per_atom": 19.75, "density_at_300_K_g_per_cm3": 4.1, "static_bulk_modulus_GPa": 78, "bulk_modulus_at_0_K_GPa": 77, "bulk_modulus_at_300_K_GPa": 76, "heat_capacity_at_constant_pressure_at_300_K_J_per_K_mol_atoms": 22.7, "specific_heat_at_300_K_J_per_g_K": 0.465, "calculated_wavevectors": [{"at": "A", "percent_of_zone": 6.2, "modes_as_cm-1_and_gruneisen_parameter": [[18, -0.2], [18, -0.2], [18, -0.2], [18, -0.2], [39, 1.2], [39, 1.2], [48, -0.5], [48, -0.5], [48, -0.5], [48, -0.5], [65, -0.8], [65, -0.8], [65, -0.8], [65, -0.8], [72, -1.0], [72, -1.0], [72, -1.0], [72, -1.0], [112, 1.1], [112, 1.1], [165, 1.0], [165, 1.0], [192, 0.91], [192, 0.91], [272, 1.78], [272, 1.78], [272, 1.78], [272, 1.78], [275, 1.81], [275, 1.81], [275, 1.81], [275, 1.81], [280, 1.82], [280, 1.82], [280, 1.82], [280, 1.82], [284, 1.83], [284, 1.83], [284, 1.83], [284, 1.83], [336, 1.33], [336, 1.33], [337, 1.25], [337, 1.25], [339, 1.15], [339, 1.15], [340, 1.09], [340, 1.09]]}, {"at": "q = (1/4, 0, 1/2)", "percent_of_zone": 37.5, "modes_as_cm-1_and_gruneisen_parameter": [[60, -0.5], [60, -0.5], [63, -0.2], [63, -0.2], [73, -0.4], [73, -0.4], [81, -0.1], [81, -0.1], [84, -0.4], [84, -0.4], [88, -0.5], [88, -0.5], [103, 0.3], [103, 0.3], [115, 0.4], [115, 0.4], [131, 1.1], [131, 1.1], [152, 1.1], [152, 1.1], [171, 1.12], [171, 1.12], [185, 1.14], [185, 1.14], [279, 1.82], [279, 1.82], [280, 1.82], [280, 1.82], [284, 1.81], [284, 1.81], [290, 1.8], [290, 1.8], [290, 1.77], [290, 1.77], [295, 1.79], [295, 1.79], [301, 1.63], [301, 1.63], [305, 1.44], [305, 1.44], [332, 1.31], [332, 1.31], [334, 1.38], [334, 1.38], [336, 1.28], [336, 1.28], [337, 1.18], [337, 1.18]]}, {"at": "L", "percent_of_zone": 18.8, "modes_as_cm-1_and_gruneisen_parameter": [[74, -0.9], [74, -0.9], [80, -0.6], [80, -0.6], [84, -0.6], [84, -0.6], [91, -0.5], [91, -0.5], [93, -0.6], [93, -0.6], [94, -0.3], [94, -0.3], [105, 0.2], [105, 0.2], [109, 0.2], [109, 0.2], [186, 1.01], [186, 1.01], [189, 1.04], [189, 1.04], [197, 1.02], [197, 1.02], [207, 1.09], [207, 1.09], [287, 1.83], [287, 1.83], [289, 1.79], [289, 1.79], [292, 1.81], [292, 1.81], [299, 1.78], [299, 1.78], [300, 1.62], [300, 1.62], [305, 1.76], [305, 1.76], [305, 1.6], [305, 1.6], [308, 1.58], [308, 1.58], [325, 1.32], [325, 1.32], [330, 1.41], [330, 1.41], [334, 1.42], [334, 1.42], [336, 1.4], [336, 1.4]]}, {"at": "q = (1/4, 1/4, 1/2)", "percent_of_zone": 37.5, "modes_as_cm-1_and_gruneisen_parameter": [[83, -0.4], [83, -0.4], [86, -0.4], [86, -0.4], [94, -0.3], [94, -0.3], [103, 0.2], [103, 0.2], [106, 0.3], [106, 0.3], [109, 0.3], [109, 0.3], [113, 0.2], [113, 0.2], [119, 0.1], [119, 0.1], [171, 1.09], [171, 1.09], [182, 1.09], [182, 1.09], [189, 1.16], [189, 1.16], [191, 1.16], [191, 1.16], [288, 1.81], [288, 1.81], [292, 1.78], [292, 1.78], [298, 1.69], [298, 1.69], [300, 1.49], [300, 1.49], [303, 1.52], [303, 1.52], [303, 1.51], [303, 1.51], [307, 1.62], [307, 1.62], [312, 1.61], [312, 1.61], [328, 1.47], [328, 1.47], [333, 1.48], [333, 1.48], [334, 1.48], [334, 1.48], [335, 1.41], [335, 1.41]]}]}, "measured": ["Measured on ZnS (phase not stated): Grüneisen parameter 0.63 (298 K).", "Measured on ZnS (phase not stated): Grüneisen parameter 0.75 (high-temperature value, thermal expansion).", "Measured on ZnS (cubic, F-43m): bulk modulus 77.1 GPa.", "Measured on ZnS (zincblende, F-43m): bulk modulus 77.6 GPa.", "Measured on ZnS (zincblende, F-43m): bulk modulus 76 GPa.", "Measured on ZnS (phase not stated): density 4.102 g/cm³.", "Measured on ZnS (wurtzite 2H, P63mc): density 4.09 g/cm³ (X-ray density).", "Measured on ZnS (phase not stated): density 4.1 g/cm³ (Ag-activated, small amount).", "Measured on ZnS (phase not stated): heat capacity 45.19 J/(mol K), or 22.59 J/(K·mol of atoms) (298 K).", "Measured on ZnS (sphalerite, F-43m): heat capacity 11 cal/(mol K) (298 K).", "Measured on ZnS (F-43m): heat capacity 44.8 J/(mol K) (300 K, multispectral grade, hot isostatically pressed).", "Measured on ZnS (zincblende, F-43m): linear thermal expansion coefficient 7 10⁻⁶/K.", "Measured on ZnS (hexagonal, P63mc): linear thermal expansion coefficient 6.5 10⁻⁶/K (in the basal plane).", "Measured on ZnS (hexagonal, P63mc): linear thermal expansion coefficient 4.6 10⁻⁶/K (along c).", "Measured on ZnS (phase not stated): linear thermal expansion coefficient 6.7 10⁻⁶/K.", "Measured on ZnS (F-43m): linear thermal expansion coefficient 6.5 10⁻⁶/K (polycrystal, CVD, treated at high temperature and pressure).", "Measured: volume 19.71 Å³/atom (8-layer polytype, diffraction)."], "structure": {"cell": {"a": 3.81, "c": 24.913}, "sites": [["Zn", "2a", 0, 0, 0], ["Zn", "2b", "1/3", "2/3", 0.1249], ["Zn", "2b", "1/3", "2/3", 0.3751], ["Zn", "2b", "1/3", "2/3", 0.75], ["S", "2a", 0, 0, 0.0937], ["S", "2b", "1/3", "2/3", 0.2186], ["S", "2b", "1/3", "2/3", 0.4688], ["S", "2b", "1/3", "2/3", 0.8438]], "relaxed_in": "r²SCAN", "starting_structure": "a measured one from the Crystallography Open Database"}, "ground_state": {"method": "r²SCAN", "program": "dft", "energy_above_hull_meV_per_atom": 0, "magnetic_order": "none"}, "notes_on_the_results": {"notes": ["As a check, a set that samples the zone more coarsely (2 special wavevectors, in supercells of up to 64 atoms) gives a mean coefficient of 7.4 × 10⁻⁶/K and a mean Grüneisen parameter of 0.90, both at 300 K. Along an axis the two sets' coefficients differ by up to 0.4 × 10⁻⁶/K. Both sets were chosen by the learned potentials PET-OMAD and PET-MAD, which give 6.1 and 6.9 × 10⁻⁶/K for the mean coefficient at 300 K, on structures that the potentials relaxed and DFT didn't.", "In the coarser set of wavevectors, the Grüneisen parameters of the groups of modes differ by up to 0.07, and their mean frequencies by up to 4%.", "Modes with a negative Grüneisen parameter cancel 10% of what the rest adds to the mean coefficient. In the coarser set that share is 8%.", "In DFT the crystal has no imaginary mode at the wavevectors that were calculated for these numbers, near the volume that zero-point motion gives it. It is stable throughout the zone in the learned potentials PET-OMAD, PET-MAD and PET-OMat, on structures that the potentials relaxed and DFT didn't.", "A separate calculation of its harmonic spectrum, by frozen waves, found no imaginary mode at its own wavevectors."]}, "run_times": {"this_property": ["The learned potential PET-OMAD, relaxation, and quasi-harmonic phonons in supercells (16-atom unit cell): 2.4 min on 4 vCPUs (AMD EPYC).", "The learned potential PET-MAD, relaxation, and quasi-harmonic phonons in supercells (16-atom unit cell): 3.3 min on 4 vCPUs (AMD EPYC).", "The learned potential PET-OMat, relaxation, and quasi-harmonic phonons in supercells (16-atom unit cell): 2.4 min on 4 vCPUs (AMD EPYC).", "r²SCAN single point, 24 runs (16 atoms, 128 k-points): 11 to 23 s each on 4 vCPUs (AMD EPYC), summing to 7.2 min.", "r²SCAN single point, 208 runs: from 8 s (32 atoms, 24 k-points) to 54 s (64 atoms, 12 k-points) on 16 vCPUs (AMD EPYC), summing to 82 min.", "Together these used 23 vCPU-hours."]}}